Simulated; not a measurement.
{"formula": "InCr(BF4)F2", "space_group": "P1", "property": "effective masses", "method": {"name": "r²SCAN+U without spin–orbit coupling or phonons, as the bare bands' conductivity masses, averaged over each edge's carriers at 300 K", "program": "The DFT code and BoltzTraP2 26.3.1"}, "notes": ["A carrier's mass is the harmonic mean over directions.", "The distance to the next band is the least at one k-point, among the states within 0.1 eV of the edge.", "A density-of-states mass is that of one band with both spins which would hold as many carriers.", "Spin–orbit coupling on its heavy atoms can change the masses markedly.", "The moments are held in their order, which a real crystal may have lost at 300 K. Another order, even of nearly the same energy, can halve or double a heavy mass.", "These masses can depend strongly on the U, and with the same U two codes differed by a quarter in one of our tests. Real carriers in such a crystal may hop as small polarons, which are left out.", "Coordinates of k are in the reciprocal axes of the conventional cell.", "The remaining notes are on the crystal's structure and ground state.", "In our tests on five chlorides and bromides, the gap in r²SCAN with a U was up to 1.5 eV too narrow. We have tested no fluoride, whose gap may be several eV too narrow.", "r²SCAN+U can choose the wrong magnetic order, or give one to a crystal that really has none."], "caution": "Some of these results are doubtful; see the notes after them.", "structure": {"cell": {"a": 4.822, "b": 5.489, "c": 5.922, "alpha": 96.1, "beta": 100.01, "gamma": 104.5}, "sites": [["In", "1a", 0, 0, 0], ["Cr", "1a", 0.2692, 0.7944, 0.6004], ["B", "1a", 0.6797, 0.3293, 0.461], ["F", "1a", 0.0164, 0.8353, 0.3279], ["F", "1a", 0.459, 0.4487, 0.4368], ["F", "1a", 0.5255, 0.7656, 0.8785], ["F", "1a", 0.5902, 0.1038, 0.5623], ["F", "1a", 0.7515, 0.2659, 0.2523], ["F", "1a", 0.9331, 0.4835, 0.6244]], "relaxed_in": "r²SCAN+U (U = 1 eV on Cr)", "starting_structure": "a calculated one from the Alexandria database"}, "values": {"electron_mass_mₑ": 2.8, "electron_masses_by_direction_mₑ": {"at 4° from [110]": 1.4, "at 15° from [101]": 3.7, "at 11° from [1−1−1]": 10}, "electron_density_of_states_mass_mₑ": 3.2, "effective_density_of_conduction_states_at_300_K_per_cm3": 1.4e+20, "conduction_bottom_at": "near k = (−0.14, 0.15, 0.16)", "distance_to_the_next_conduction_band_of_its_spin_eV": 1.28, "distance_to_the_conduction_bottom_of_the_other_spin_eV": 0.76, "hole_mass_mₑ": 7.0, "hole_masses_by_direction_mₑ": {"at 7° from a": 4.3, "at 14° from the normal to the ab plane": 8.2, "at 18° from b": 14}, "hole_density_of_states_mass_mₑ": 11, "effective_density_of_valence_states_at_300_K_per_cm3": 8.7e+20, "valence_top_at": "near k = (0.41, 0.14, 0.22)", "distance_to_the_next_valence_band_of_its_spin_eV": 0.69, "distance_to_the_valence_top_of_the_other_spin_eV": 1.02}, "ground_state": {"method": "r²SCAN+U", "program": "dft", "energy_above_hull_meV_per_atom": 92, "magnetic_order": "ferromagnetic", "kind_of_order_is_decided_in_this_method": false}, "notes_on_the_results": {"notes": ["HSE06 puts the conduction bottom at zone-boundary point k = (0, 0, 0.5), so the electrons' masses may differ from these.", "HSE06 puts the valence top at zone-boundary point k = (−0.5, 0.5, 0.5), so the holes' masses may differ from these.", "The remaining notes are on the crystal's structure and ground state.", "The lowest calculated mixture of competing phases rests on the fitted energy of Cr, with which that metal's compounds are usually off by 0.1 eV for each of its atoms, and seldom by over 0.3. Alloys and other metal-rich compounds of Cr are left out in r²SCAN+U, and one of them might lower the mixture.", "The magnetic order is undecided, since the lowest states are too close to rank with confidence.", "The gap depends on the order: in r²SCAN+U and on the same k-points, another state, with opposed spins and no net moment, has a gap that is 0.15 eV wider."], "on_the_method": {"known_error": "We have no test on magnets or on bands as narrow as its holes', whose masses depend strongly on the functional and the U, and whose real carriers often hop as small polarons."}}, "run_times": {"this_property": ["r²SCAN+U single point with band energies, 6 runs (9 atoms, 288 k-points, spin-polarised): from 20 s (bands at 2 k-points) to 36 s (bands at 320 k-points) on 16 vCPUs (AMD EPYC), summing to 2.8 min.", "BoltzTraP2, band interpolation and Boltzmann transport (9 atoms, 2 bands, 497 irreducible k-points): 12 s on 4 vCPUs (AMD EPYC).", "Together these used 46 vCPU-minutes."]}}